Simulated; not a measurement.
{"fragment": "H2", "formula": "H2", "covered_by": "Al*, 24 in the cell, or 17.5 a nm²", "face": "γ-TiAl(110)", "about": "Part of a network of reactions for the thermal atomic layer deposition of TiAl on itself. The slab was cut from the crystal at rev-vdW-DF2's lattice (a = 2.808, c = 4.064 Å), and is 8.4 Å thick, with its lowest 57% of atoms held and Al outermost. Its indices are those of the usual four-atom cell, whose a is √2 times that one. In rev-vdW-DF2 it had the lowest surface energy, by only 1 to 3%, of 8 endings of 5 low-index faces that aren't polar, each in its smallest cell, at chemical potentials midway between those of the film's equilibria with its two neighbouring solids. In rev-vdW-DF2's tests of this slab with Cl, CO and an adatom, a finer k-mesh than the energies' moved an energy of adsorption by up to 0.02 eV (1.3%), a wider cell (where the site was the same) by 0.02 eV (1.4%), and more held layers by 0.09 eV (6.0%), where the percentages are of those energies' mean size. The film is taken to be this form of the crystal, though it may grow in another, or be amorphous. The clean slab has no moment in rev-vdW-DF2, but r²SCAN+rVV10 has a magnetic state that is 5 meV an atom lower, which isn't used.", "method": "Plane-wave PAW DFT in our DFT code. rev-vdW-DF2 made the structures and vibrations, from starts that learned potentials proposed, and r²SCAN+rVV10, optB88-vdW and RPBE are single points on those structures. optB88-vdW is close kin to rev-vdW-DF2, so their agreement shows little. RPBE has no dispersion, so it binds large fragments too weakly, to the slab and to each other. A star marks what is adsorbed. Energies are electronic, with no zero-point energy unless they say so. PET-MAD ran with D3 dispersion. The slab is Al48Ti36, with its lowest 48 atoms held, in a cell of 1.37 nm² by 27.5 Å, with a dipole correction. Its k-mesh is 2×2 shifted for structures and 3×3 for energies, which are extrapolated from a Gaussian smearing of 0.2 eV. Each energy had a search for lower electronic states. rev-vdW-DF2's also tested for a magnet, and the other methods have spin only where it found one. In a bond or a structure the slab's atoms are marked (s) and the layer's (l), and z is from the slab's highest atom under the layer alone. Atoms count as bonded within 1.22 times the sum of their covalent radii plus 0.1 Å, and hollows of different stacking aren't told apart. Wavenumbers are with the slab held still, so by the reduced mass the stretch of a bond to one of its atoms is too low, by up to about half where that atom is much the lighter. The layer is held still too, so the stretch of a heavy atom's bond to one of its light atoms can be several times too low. The layer serves as the surface. Its atoms stay near their places in the lowest arrangement found in which all touch the slab, and none of the slab's moves by over about 1.8 Å. Each energy is taken against that layer alone. Whatever the equation names is added to the whole layer. Whether such a layer would form, or last at a process's temperature, isn't tested here.", "the_layer_alone_in_rev-vdW-DF2": {"copies_by_their_bonds": {"Al to 4 Al and 1 Ti": 12, "Al to 1 Al": 12}, "contacts_of_bonding_length_between_copies": {"Al–Al": 72}}, "known_errors": ["Against 9 binding energies of H, O and small molecules on Ru, Rh and Ir, derived from measurements, the mean absolute error was 0.33 eV (29% of the mean size) in rev-vdW-DF2, 0.49 (43%) in r²SCAN+rVV10, 0.33 (29%) in optB88-vdW and 0.29 (25%) in RPBE. In rev-vdW-DF2, all of them were too strong. RPBE's error is mostly that of NH₃ and two alkanes, which it binds too weakly or not at all. In rev-vdW-DF2, 7 differences between them of over 0.2 eV (0.61 on average) were 25% off, and 100% had the right sign. So rev-vdW-DF2 missed our pass mark (0.2 eV and 25%, with differences under 50% off and 85% right in sign). Trends between faces are barely tested. No measured case had a halogen, a precursor or a large ligand, or was on Mo or a compound.", "That check is of clean faces. Among spectators only two values were checked, water's binding among O on Ru and CO's barrier to burning among O on Rh (with 0.44 of a layer, against the measured 0.5), and the mean absolute error was 0.18 eV (20% of the mean size) in rev-vdW-DF2, 0.33 (37%) in r²SCAN+rVV10, 0.18 (21%) in optB88-vdW and 0.27 (30%) in RPBE. These are too few for a pass.", "A lower arrangement may exist. A fragment that is no step's reactant has seldom had such a start.", "Of 161 random states and tops on covered faces, a search twice as long from another seed found one lower by over 0.1 eV for 29 (18%), by 1.12 eV at most, and only a higher one for 25. It found one for 1 of the 2 that had none.", "In 14 random cases with no spin in the narrower cells, VASP's r²SCAN+rVV10 gave the saddles' heights over their two ends within 0.008 eV of this program's on average (1.0% of their mean size), and 0.04 eV at worst."], "search": "The learned potential PET-MAD relaxed 40 starts. The starts brought the free molecule down onto the layer, so a lower form may lie behind a barrier. Another learned potential relaxed the lowest again, with more starts. DFT relaxed 4 of the proposed structures.", "reaction": "H2(g) → H2*", "its_energy_eV": {"covered": {"rev-vdW-DF2": -0.04, "r²SCAN+rVV10": -0.02, "optB88-vdW": -0.05, "RPBE": 0.0, "range": "0.05 eV, of values near zero (0.03 eV without RPBE)", "signs": "too near zero to tell"}, "clean": {"rev-vdW-DF2": -0.05, "r²SCAN+rVV10": -0.04, "optB88-vdW": -0.06, "RPBE": 0.0}}, "rise_from_the_clean_face_eV": {"rev-vdW-DF2": 0.01, "r²SCAN+rVV10": 0.02, "optB88-vdW": 0.01, "RPBE": 0.0, "range": "0.02 eV, of values near zero (0.01 eV without RPBE)", "signs": "too near zero to tell"}, "in_rev-vdW-DF2": {"bonded": "no bond to the slab", "bonded_on_the_clean_face": "no bond to the slab", "bonds_to_the_slab_Å": "none, and the nearest contact is 3.80 Å", "own_bonds_Å": {"H1–H2": 0.75}, "bader_charge_e": -0.02, "bader_charges_e": {"H1": -0.0, "H2": -0.02}, "work_function_eV": {"the_layer_alone": 4.44, "with_it": 4.43}, "wavenumbers_cm-1": "30 69 84 93 118 4277", "structure_Å": "H1 0.00 0.00 6.75; H2 0.18 0.07 6.02"}, "doubts": ["Some of these results are doubtful; see the notes after them."], "notes_on_the_results": {"doubts": ["In rev-vdW-DF2 1 of 4 starts of H2* didn't stay as they were. The lowest of those left the surface or changed its bonds, 0.00 eV below the given state."]}, "run_times": ["a search for a fragment's layers with the learned potential PET-MAD (114 atoms): 3,559 s on 16 vCPUs (AMD EPYC).", "anneals by molecular dynamics, and relaxations with a learned potential, and not DFT (108 atoms): 106 s on one shared H100.", "relaxations with a learned potential, and not DFT, 2 runs (108 to 110 atoms): 1 to 3 s each on one shared H100.", "rev-vdW-DF2 relaxation of a slab in our DFT code, 5 runs (108 to 110 atoms): 40 to 297 s each on 16 vCPUs (AMD EPYC, Intel Xeon).", "rev-vdW-DF2 single point on a slab in our DFT code, with a search for lower electronic states, 4 runs (108 to 110 atoms): 56 to 735 s each on 16 vCPUs (Intel Xeon).", "a search for a fragment's poses with the learned potential PET-MAD (110 atoms): 244 s on 16 vCPUs (Intel Xeon).", "r²SCAN+rVV10 single point on a slab in our DFT code, with a search for lower electronic states, 2 runs (108 to 110 atoms): 217 to 790 s each on 16 vCPUs (AMD EPYC, Intel Xeon).", "optB88-vdW single point on a slab in our DFT code, with a search for lower electronic states, 2 runs (108 to 110 atoms): 52 to 114 s each on 16 vCPUs (AMD EPYC, Intel Xeon).", "RPBE single point on a slab in our DFT code, with a search for lower electronic states, 2 runs (108 to 110 atoms): 50 to 77 s each on 16 vCPUs (AMD EPYC, Intel Xeon).", "rev-vdW-DF2 force constants of an adsorbate by finite differences in our DFT code (110 atoms): 217 s on 16 vCPUs (AMD EPYC)."]}